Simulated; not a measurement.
{"formula": "K3ScSi2O7", "space_group": "P6_3/mmc", "property": "refractive index and optical absorption", "method": {"name": "r²SCAN by independent particles, moved to HSE06's gap, without excitons, local fields, phonons or spin–orbit coupling", "program": "dft", "known_error": "In our tests on 54 crystals with direct gaps over 1.2 eV, it missed the refractive index measured below the gap by 3% on average, while Abbe numbers were about a quarter too high, and absorption near the edge was often only half the measured."}, "notes": ["The remaining notes are on the crystal's structure and ground state.", "The gap in r²SCAN is typically 20 to 30% too narrow, by our tests."], "values": {"refractive_index_at_long_wavelengths": 1.64, "electronic_permittivity": 2.69, "refractive_index_at_589_nm": 1.66, "birefringence_at_long_wavelengths": 0.0, "birefringence_at_589_nm": 0.0, "abbe_number": 54, "onset_of_direct_absorption_at_1_per_μm_eV": 6.39, "onset_above_band_gap_eV": 1.14, "onset_of_direct_absorption_at_10_per_μm_eV": 6.63, "direct_absorption_at_589_nm_per_μm": 0, "efficiency_of_an_ideal_solar_cell_0.5_μm_thick_by_direct_absorption_percent": 0.0}, "structure": {"cell": {"a": 5.617, "c": 13.713}, "sites": [["K", "2b", 0, 0, 0.25], ["K", "4f", "1/3", "2/3", 0.5914], ["Sc", "2a", 0, 0, 0], ["Si", "4f", "1/3", "2/3", 0.1292], ["O", "2c", "1/3", "2/3", 0.25], ["O", "12k", 0.175, 0.35, 0.0922]], "relaxed_in": "r²SCAN", "starting_structure": "a measured one from the Crystallography Open Database"}, "ground_state": {"method": "r²SCAN", "program": "dft", "energy_above_hull_meV_per_atom": 0, "magnetic_order": "none"}, "notes_on_the_results": {"notes": ["Every transition is moved up by 1.05 eV, which makes the least direct gap 5.25 eV, as in HSE06. That is also its band gap.", "The transition across r²SCAN's least direct gap, at Γ, is forbidden or nearly so: its Kane energy 2|p|²/m is under 0.01 eV. The first transition at that point whose mean Kane energy is 1 eV or more lies 1.39 eV higher.", "Direct absorption that is under 1 per μm, but can still matter in a thick piece, begins at the least direct gap of 5.25 eV.", "The polarisations' onsets lie close together: their spread, from where one reaches 1 per μm to where all do, is 0.03 eV.", "Up to 12 eV, the mean ε₂, smoothed, has peaks of 2.8 at 7.3 eV and 3.5 at 11.3 eV.", "The onsets share the error of HSE06's gap. In our tests on crystals other than halides to which it gave 4 to 6 eV, HSE06 missed 14 measured band gaps by 0.4 eV on average, nearly always too narrow, and 28 edges of absorption by as much, either way."]}, "run_times": {"this_property": ["HSE06 single point with band energies (26 atoms, 32 k-points, bands at 2 k-points): 23 s on 16 vCPUs (AMD EPYC).", "r²SCAN single point with independent-particle optics, 2 runs (26 atoms, 50 k-points): 20 s (1 k-point for the optics, 56 empty bands) and 8.8 min (90 empty bands) on 4 vCPUs (AMD EPYC).", "Together these used 43 vCPU-minutes."]}}